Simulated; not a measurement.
{"formula": "Ba3In2TeO9", "space_group": "P-3m1", "property": "lattice thermal conductivity", "of": {"temperature_K": 300}, "method": {"name": "harmonic phonons by finite displacements in r²SCAN", "program": "Our DFT code for the forces and phonopy 4.13 for the interpolation, with our own scripts for the force constants and sums", "known_error": "In our tests of r²SCAN, 11 of 136 crystals with a measured structure had an imaginary mode, and in 7 crystals whose lowest mode was at 20i to 73i cm⁻¹, VASP's lay within 9 cm⁻¹ of it."}, "notes": ["The values leave out spin–orbit coupling.", "The remaining notes are on the crystal's structure and ground state.", "The gap of an oxide of Zn, Cd, In or tetravalent Sn in r²SCAN is often half the real one."], "caution": "Some of these results are doubtful; see the notes after them.", "structure": {"cell": {"a": 5.902, "c": 7.222}, "sites": [["Ba", "1a", 0, 0, 0], ["Ba", "2d", "1/3", "2/3", 0.3149], ["In", "2d", "1/3", "2/3", 0.8348], ["Te", "1b", 0, 0, 0.5], ["O", "3e", 0.5, 0, 0], ["O", "6i", 0.1554, 0.8446, 0.6537]], "relaxed_in": "r²SCAN", "starting_structure": "a calculated one, made by putting other elements into a structure from the Materials Project or the Crystallography Open Database and relaxing it with the learned potential PET-OMat"}, "values": {"conductivity_W_per_m_K": null}, "ground_state": {"method": "r²SCAN", "program": "our DFT code", "energy_above_hull_meV_per_atom": 9, "magnetic_order": "none"}, "notes_on_the_results": {"notes": ["No conductivity was calculated, since the Boltzmann equation needs every phonon to be real.", "There are imaginary modes at 1 of the 4 wavevectors that were calculated. The lowest calculated mode is 55i cm⁻¹ at A. It has 100% of its kinetic energy on O, and moves the atoms mostly perpendicular to c. O moves furthest. So the crystal would distort at 0 K, unless zero-point motion prevents it. Heat can make such a structure stable, which harmonic phonons can't show.", "The remaining notes are on the crystal's structure and ground state.", "The crystal lies 9 meV per atom above another structure of this formula, one built by analogy with a form of Ba₃In₂WO₉, in space group Immm."]}, "run_times": {"this_property": ["Our DFT code, r²SCAN single point (15 atoms, 288 k-points): 36 s on 4 vCPUs (Intel Xeon).", "Our DFT code, r²SCAN single point, 56 runs: from 16 s (15 atoms, 288 k-points) to 2.2 min (30 atoms, 144 k-points) on 16 vCPUs, summing to 35 min.", "Our DFT code, r²SCAN DFPT permittivity and Born charges with their ground state (15 atoms, 135 k-points, further k-points of its own for the field's response): 3.4 min on 16 vCPUs (Intel Xeon).", "phonopy, phonon spectrum and thermal properties from given force constants (15 atoms): 10 s on 4 vCPUs (Intel Xeon).", "phonopy, phonon density of states from given force constants (15 atoms): 4 s on 4 vCPUs (Intel Xeon).", "Together these used 10 vCPU-hours."]}}